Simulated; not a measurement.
{"formula": "YPt2Sn", "space_group": "P6_3/mmc", "property": "shifts of the vibrations at Γ with pressure", "method": {"name": "harmonic modes at Γ, from force constants by perturbation theory in r²SCAN, in cells with 2% less and more volume, with the shape and atoms relaxed", "program": "The DFT code, with our own scripts for the modes and their slopes", "known_error": "In our only test on a metal, Sb, the slope was nearly twice the measured one, while in 14 insulators without moments, half of 62 measured slopes, all under 10 cm⁻¹ per GPa, were met within 0.4."}, "notes": ["A Grüneisen parameter is −d ln ν/d ln V, and a slope is that times the frequency over the bulk modulus, both at zero pressure and 0 K.", "In our tests, two codes' Grüneisen parameters differed by up to 0.15 for lines above 170 cm⁻¹, and mostly by up to 0.4 for those from 90 to 150, and none under 90 was compared. For a line near 90 cm⁻¹ that pressure softens fast, they were −5.9 and −4.4.", "In our tests on 20 non-magnetic metals in r²SCAN, 1.5 times the k-points along each axis changed the highest line's Grüneisen parameter by 3% or less in 18, and by 10 and 14% in the other two.", "The k-points can move a metal's low modes far: in our tests a denser mesh raised one by half in one metal, and made a large imaginary one real in another.", "The values leave out spin–orbit coupling."], "caution": "Some of these results are doubtful; see the notes after them.", "values": {"highest_mode_slope_cm-1_per_GPa": 2.6, "highest_mode_gruneisen_parameter": 2.03, "least_gruneisen_parameter_of_modes_from_50_cm-1": 1.2, "modes": [{"frequency_cm-1": 57, "symmetry": "E2u", "allowed_in": "neither Raman nor infrared", "gruneisen_parameter": 1.8, "slope_cm-1_per_GPa": 0.8, "kinetic_energy_and_motion": "Pt 81%, Sn 19%"}, {"frequency_cm-1": 87, "symmetry": "B1g", "allowed_in": "neither Raman nor infrared", "gruneisen_parameter": 2.7, "slope_cm-1_per_GPa": 1.7, "kinetic_energy_and_motion": "Pt 99%"}, {"frequency_cm-1": 90, "symmetry": "E2g", "allowed_in": "Raman", "gruneisen_parameter": 2.5, "slope_cm-1_per_GPa": 1.6, "kinetic_energy_and_motion": "Pt 83%, Y 17%"}, {"frequency_cm-1": 97, "symmetry": "B2u", "allowed_in": "neither Raman nor infrared", "gruneisen_parameter": 1.3, "slope_cm-1_per_GPa": 0.9, "kinetic_energy_and_motion": "Sn 98%"}, {"frequency_cm-1": 98, "symmetry": "E1g", "allowed_in": "Raman", "gruneisen_parameter": 2.9, "slope_cm-1_per_GPa": 2.0, "kinetic_energy_and_motion": "Pt 100%"}, {"frequency_cm-1": 102, "symmetry": "B2u", "allowed_in": "neither Raman nor infrared", "gruneisen_parameter": 3.4, "slope_cm-1_per_GPa": 2.5, "kinetic_energy_and_motion": "Pt 98%"}, {"frequency_cm-1": 104, "symmetry": "A2u", "allowed_in": "infrared", "gruneisen_parameter": 1.2, "slope_cm-1_per_GPa": 0.9, "kinetic_energy_and_motion": "Sn 72%, Pt 27%"}, {"frequency_cm-1": 111, "symmetry": "A1g", "allowed_in": "Raman", "gruneisen_parameter": 3.6, "slope_cm-1_per_GPa": 2.9, "kinetic_energy_and_motion": "Pt 100%"}, {"frequency_cm-1": 141, "symmetry": "E2g", "allowed_in": "Raman", "gruneisen_parameter": 2.5, "slope_cm-1_per_GPa": 2.5, "kinetic_energy_and_motion": "Y 83%, Pt 17%"}, {"frequency_cm-1": 147, "symmetry": "E1u", "allowed_in": "infrared", "gruneisen_parameter": 2.3, "slope_cm-1_per_GPa": 2.5, "kinetic_energy_and_motion": "Y 78%, Pt 22%"}, {"frequency_cm-1": 166, "symmetry": "A2u", "allowed_in": "infrared", "gruneisen_parameter": 2.6, "slope_cm-1_per_GPa": 3.1, "kinetic_energy_and_motion": "Y 84%"}, {"frequency_cm-1": 170, "symmetry": "B1g", "allowed_in": "neither Raman nor infrared", "gruneisen_parameter": 2.3, "slope_cm-1_per_GPa": 2.8, "kinetic_energy_and_motion": "Y 99%"}, {"frequency_cm-1": 175, "symmetry": "E2u", "allowed_in": "neither Raman nor infrared", "gruneisen_parameter": 2.18, "slope_cm-1_per_GPa": 2.8, "kinetic_energy_and_motion": "Sn 81%, Pt 19%"}, {"frequency_cm-1": 180, "symmetry": "E1u", "allowed_in": "infrared", "gruneisen_parameter": 2.03, "slope_cm-1_per_GPa": 2.6, "kinetic_energy_and_motion": "Sn 79%"}], "bulk_modulus_GPa": 139, "percent_change_of_axes_for_1_percent_of_volume": {"a": 0.27, "c": 0.47}}, "structure": {"cell": {"a": 4.526, "c": 9.097}, "sites": [["Y", "2c", "1/3", "2/3", 0.25], ["Pt", "4f", "1/3", "2/3", 0.5882], ["Sn", "2a", 0, 0, 0]], "relaxed_in": "r²SCAN", "starting_structure": "a calculated one from the Materials Project"}, "ground_state": {"method": "r²SCAN", "program": "dft", "energy_above_hull_meV_per_atom": 0, "magnetic_order": "none"}, "notes_on_the_results": {"notes": ["If it's really a metal, free electrons largely hide the infrared lines.", "A separate calculation of its harmonic spectrum, by frozen waves, found no imaginary mode at its own wavevectors.", "The remaining notes are on the crystal's structure and ground state.", "Learned potentials relaxed some other structures of this formula and put them higher, and DFT didn't calculate them, so one may still be lower."]}, "run_times": {"this_property": ["r²SCAN relaxation in a fixed cell, 5 runs (8 atoms, 726 k-points): from 5 s (1 step) to 13 s (3 steps) on 16 vCPUs (AMD EPYC), summing to 44 s.", "r²SCAN DFPT Γ-point phonons with their ground state, 3 runs (8 atoms, 726 k-points): 4.3 to 4.7 min each on 16 vCPUs (AMD EPYC), summing to 13 min.", "Together these used 3.7 vCPU-hours."]}}